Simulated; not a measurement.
{"formula": "Li5AlO4", "space_group": "Pbca", "property": "point defect", "of": {"defect": "Fe on Li's site", "site": ["Li", "8c", 0.1669, 0.6196, 0.6058]}, "method": {"name": "HSE06 supercell at one k-point, with the atoms held where r²SCAN left them after a search in PBEsol, and corrected for its size", "program": "VASP 6.6.1, with our DFT code for the band gap and the permittivities, and pydefect 0.10.1 for the correction", "known_error": "Twelve levels of V to Ni in five semiconductors, none an oxide or halide, lay 0.2 eV too near the valence band on average and up to 0.75."}, "notes": ["VASP then ran HSE06 on four of the defect's structures and on the perfect cell, with the atoms held. Those are the states that were stable in r²SCAN or might become so, with any other spin that lay lowest in PBEsol but that neither of the two could hold, and the hybrid hasn't tested any other charge. The valence-band top is the perfect cell's highest level, moved by r²SCAN's step from its k-point to the true top, and the gap of 6.6 eV is HSE06's by our DFT code.", "Where Fe has a partly filled d or f shell, its levels are less sure, since its structures and spins come from semilocal functionals, and a hybrid too can misplace such a shell.", "Only the nearest neighbours are listed, so longer bonds may be left out.", "The remaining notes are on the crystal's structure and ground state.", "The gap in r²SCAN is typically 20 to 30% too narrow, by our tests."], "caution": "Some of these results are doubtful; see the notes after them.", "structure": {"cell": {"a": 8.909, "b": 9.066, "c": 9.032}, "sites": [["Li", "8c", 0.0992, 0.1445, 0.1269], ["Li", "8c", 0.1026, 0.6589, 0.8816], ["Li", "8c", 0.1315, 0.621, 0.1466], ["Li", "8c", 0.1384, 0.1018, 0.3856], ["Li", "8c", 0.1669, 0.6196, 0.6058], ["Al", "8c", 0.1162, 0.123, 0.8559], ["O", "8c", 0.0005, 0.2425, 0.9632], ["O", "8c", 0.0061, 0.5104, 0.7474], ["O", "8c", 0.2321, 0.243, 0.7519], ["O", "8c", 0.2387, 0.038, 0.9855]], "relaxed_in": "r²SCAN", "starting_structure": "a calculated one from the Materials Project"}, "values": {"host_band_gap_eV": 6.63, "stable_charges": [2, 1, 0, -1], "transition_levels": [{"charges": "+2/+1", "above_valence_band_eV": 1.59, "below_conduction_band_eV": 5.04}, {"charges": "+1/0", "above_valence_band_eV": 4.76, "below_conduction_band_eV": 1.87}, {"charges": "0/-1", "above_valence_band_eV": 6.28, "below_conduction_band_eV": 0.35}]}, "ground_state": {"method": "r²SCAN", "program": "our DFT code", "energy_above_hull_meV_per_atom": 0, "magnetic_order": "none"}, "notes_on_the_results": {"notes": ["Charges from +3 to −3 were calculated, in a supercell of 80 atoms whose images lie 8.9 Å apart. There, at one mean-value k-point, away from Γ, VASP relaxed 42 defect structures with PBEsol, and then, with r²SCAN, the best at each charge that the defect held. A relaxation stops, often at its first step in the second functional, once it is predicted to gain under 4 meV more in the first or 8 meV in the second, and that gain is counted. One that runs out of steps may have up to 50 meV left. The size correction (after Kumagai and Oba) uses a static permittivity of 6.5 to 7.0 by axis. Of three sites it is on the one that is lowest at a charge of +1, by 0.06 and 0.12 eV in PBEsol. Its other charges were started only there, and on another site its levels may differ. Of the five sites that Li has, only three were calculated.", "As the Fermi level rises through the gap, the defect's charge goes from +2 to +1, then 0, then −1. (+2/+1) lies 1.59 eV above the valence-band top and 5.04 eV below the conduction-band bottom. (+1/0) lies 4.76 eV above the valence-band top and 1.87 eV below the conduction-band bottom. (0/−1) lies 6.28 eV above the valence-band top and 0.35 eV below the conduction-band bottom.", "Counting from the valence-band top, the study from r²SCAN's energies, in the same gap, has (+2/+1) at 1.91 eV; (+1/0) at 4.53 eV; (0/−1) at 6.01 eV.", "At a charge of +1, with four unpaired electrons and 93% of the atoms' spin on one Fe, it has 4 O at 1.89 to 2.21 Å, where Li had 4 O at 1.91 to 2.16 Å. At a charge of 0, with three unpaired electrons and 95% of the atoms' spin on one Fe, it has 3 O at 1.88 to 2.31 Å, where Li had 4 O at 1.91 to 2.16 Å (of which 1 O is now 2.41 Å away), and lies 0.4 Å off the site. At a charge of +2, with five unpaired electrons and 85% of the atoms' spin on one Fe, it has 4 O at 1.86 to 1.97 Å, where Li had 4 O at 1.91 to 2.16 Å. At a charge of −1, with two unpaired electrons and 93% of the atoms' spin on one Fe, it has 2 O at 1.92 Å, where Li had 4 O at 1.91 to 2.16 Å (of which 2 O are now 2.54 to 2.66 Å away), and lies 0.5 Å off the site.", "HSE06 often makes so wide a gap too narrow, by a few tenths of an eV or, in the widest, by over 2 eV, so levels may lie further from one edge or both than is given, and one just inside the true gap may be missed."]}, "run_times": {"this_property": ["Our DFT code, r²SCAN single point (80 atoms, 3×3×3 k-mesh): 9 s on 16 vCPUs (AMD EPYC).", "Our DFT code, HSE06 single point (80 atoms, 8 k-points): 1.8 min on 32 vCPUs (AMD EPYC).", "Our DFT code, r²SCAN single point with band energies (80 atoms, 36 k-points, bands at 4 k-points): 13 s on 16 vCPUs (AMD EPYC).", "Our DFT code, r²SCAN DFPT Γ-point phonons, permittivity and Born charges with their ground state (80 atoms, 3×3×3 k-mesh, further k-points of its own for the field's response): 3.8 min on 16 vCPUs (AMD EPYC).", "pydefect, finite-size charge corrections, 47 runs: 2 to 4 s each on 4 vCPUs, summing to 1.8 min.", "Its runs, timed or not, include those on the perfect crystal, and the semilocal search for the defect's structures."]}}